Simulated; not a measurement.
{"formula": "NaSm3GeS7", "space_group": "P6_3", "property": "infrared spectrum", "method": {"name": "r²SCAN, from the harmonic vibrations at Γ and the Born charges", "program": "our DFT code", "known_error": "In our tests of r²SCAN on 200 measured infrared and Raman lines of 41 crystals, half of the frequencies were within 1.6% and nine in ten within 7%, soft ones worst, but no intensity was compared with a measurement; none of those tests used our PAW files with 4f in the core."}, "notes": ["By symmetry, the optical modes are 12E2, seen in Raman spectra alone; 11A + 11E1, seen in both Raman and infrared spectra; and 12B, seen in neither.", "Only a few kinds of bond are examined in naming a mode's motion, so it may also stretch others.", "The lines are at their harmonic, transverse frequencies. Stability away from Γ wasn't calculated. Intensities are areas, averaged over directions and for a mole of the formula as it's written. A relative one has the largest as 100, and is null where symmetry forbids the line. Brackets give the direction of the field that is absorbed. Only the main shares of the kinetic energy are given.", "The remaining notes are on the crystal's structure and ground state.", "Sm is calculated as trivalent, with its 4f electrons held in the core, so their moment and levels are left out. Its PAW file is pslibrary's, regenerated with an added f projector that was set by agreement with VASP.", "Sm's empty 4f level may really lie below the conduction band, and narrow the gap.", "The gap in r²SCAN is usually too narrow, unless a real 4f level lies inside it."], "values": {"infrared_active_lines": 22, "strongest_line_cm-1": 236, "its_intensity_km_per_mol": 1639, "total_intensity_km_per_mol": 4952, "highest_polar_longitudinal_frequency_cm-1": 438, "lines": [{"frequency_cm-1": 51, "symmetry": "A (∥ c)", "relative_intensity": 1, "raman_active": true, "kinetic_energy": "Sm 84%, S 16%"}, {"frequency_cm-1": 79, "symmetry": "E1 (⊥ c)", "relative_intensity": 0, "raman_active": true, "kinetic_energy": "Sm 92%"}, {"frequency_cm-1": 80, "symmetry": "E2", "relative_intensity": null, "raman_active": true, "kinetic_energy": "Sm 92%"}, {"frequency_cm-1": 83, "symmetry": "B", "relative_intensity": null, "raman_active": false, "kinetic_energy": "Sm 76%"}, {"frequency_cm-1": 84, "symmetry": "B", "relative_intensity": null, "raman_active": false, "kinetic_energy": "Sm 92%"}, {"frequency_cm-1": 85, "symmetry": "E2", "relative_intensity": null, "raman_active": true, "kinetic_energy": "Sm 74%"}, {"frequency_cm-1": 100, "symmetry": "E2", "relative_intensity": null, "raman_active": true, "kinetic_energy": "Sm 80%"}, {"frequency_cm-1": 102, "symmetry": "E1 (⊥ c)", "relative_intensity": 1, "raman_active": true, "kinetic_energy": "Sm 81%"}, {"frequency_cm-1": 116, "symmetry": "A (∥ c)", "relative_intensity": 19, "raman_active": true, "kinetic_energy": "S 60%, Na 23%", "motion": "stretches Sm–S"}, {"frequency_cm-1": 117, "symmetry": "E1 (⊥ c)", "relative_intensity": 9, "raman_active": true, "kinetic_energy": "Ge 40%, Sm 29%, S 28%"}, {"frequency_cm-1": 124, "symmetry": "E2", "relative_intensity": null, "raman_active": true, "kinetic_energy": "Ge 38%, Sm 37%, S 25%"}, {"frequency_cm-1": 126, "symmetry": "B", "relative_intensity": null, "raman_active": false, "kinetic_energy": "Sm 92%"}, {"frequency_cm-1": 132, "symmetry": "A (∥ c)", "relative_intensity": 14, "raman_active": true, "kinetic_energy": "Sm 45%, S 29%, Ge 27%"}, {"frequency_cm-1": 150, "symmetry": "A (∥ c)", "relative_intensity": 4, "raman_active": true, "kinetic_energy": "Sm 82%"}, {"frequency_cm-1": 152, "symmetry": "B", "relative_intensity": null, "raman_active": false, "kinetic_energy": "S 35%, Ge 35%, Sm 30%", "motion": "shifts GeS₄ groups"}, {"frequency_cm-1": 161, "symmetry": "E1 (⊥ c)", "relative_intensity": 28, "raman_active": true, "kinetic_energy": "S 69%, Sm 15%, Na 15%"}, {"frequency_cm-1": 181, "symmetry": "E2", "relative_intensity": null, "raman_active": true, "kinetic_energy": "S 88%"}, {"frequency_cm-1": 181, "symmetry": "E1 (⊥ c)", "relative_intensity": 17, "raman_active": true, "kinetic_energy": "S 84%", "motion": "stretches Sm–S"}, {"frequency_cm-1": 188, "symmetry": "E2", "relative_intensity": null, "raman_active": true, "kinetic_energy": "S 83%", "motion": "stretches Sm–S"}, {"frequency_cm-1": 197, "symmetry": "E1 (⊥ c)", "relative_intensity": 5, "raman_active": true, "kinetic_energy": "S 93%", "motion": "stretches Sm–S"}, {"frequency_cm-1": 197, "symmetry": "B", "relative_intensity": null, "raman_active": false, "kinetic_energy": "S 82%"}, {"frequency_cm-1": 200, "symmetry": "A (∥ c)", "relative_intensity": 0, "raman_active": true, "kinetic_energy": "S 81%", "motion": "stretches Sm–S"}, {"frequency_cm-1": 201, "symmetry": "E2", "relative_intensity": null, "raman_active": true, "kinetic_energy": "S 74%, Na 25%"}, {"frequency_cm-1": 204, "symmetry": "B", "relative_intensity": null, "raman_active": false, "kinetic_energy": "S 87%"}, {"frequency_cm-1": 217, "symmetry": "E1 (⊥ c)", "relative_intensity": 1, "raman_active": true, "kinetic_energy": "S 95%", "motion": "bends GeS₄ groups"}, {"frequency_cm-1": 217, "symmetry": "A (∥ c)", "relative_intensity": 5, "raman_active": true, "kinetic_energy": "S 57%, Na 38%"}, {"frequency_cm-1": 220, "symmetry": "E2", "relative_intensity": null, "raman_active": true, "kinetic_energy": "S 92%", "motion": "bends GeS₄ groups"}, {"frequency_cm-1": 225, "symmetry": "A (∥ c)", "relative_intensity": 28, "raman_active": true, "kinetic_energy": "S 65%, Na 24%"}, {"frequency_cm-1": 236, "symmetry": "E1 (⊥ c)", "relative_intensity": 100, "raman_active": true, "kinetic_energy": "S 82%", "motion": "stretches Sm–S"}, {"frequency_cm-1": 240, "symmetry": "B", "relative_intensity": null, "raman_active": false, "kinetic_energy": "S 98%", "motion": "stretches Sm–S"}, {"frequency_cm-1": 244, "symmetry": "A (∥ c)", "relative_intensity": 0, "raman_active": true, "kinetic_energy": "S 96%"}, {"frequency_cm-1": 251, "symmetry": "B", "relative_intensity": null, "raman_active": false, "kinetic_energy": "S 90%", "motion": "stretches Sm–S"}, {"frequency_cm-1": 251, "symmetry": "E2", "relative_intensity": null, "raman_active": true, "kinetic_energy": "S 80%, Na 17%", "motion": "stretches Sm–S"}, {"frequency_cm-1": 263, "symmetry": "E2", "relative_intensity": null, "raman_active": true, "kinetic_energy": "S 67%, Na 32%", "motion": "stretches Sm–S"}, {"frequency_cm-1": 268, "symmetry": "A (∥ c)", "relative_intensity": 14, "raman_active": true, "kinetic_energy": "S 86%", "motion": "stretches Sm–S"}, {"frequency_cm-1": 277, "symmetry": "E1 (⊥ c)", "relative_intensity": 10, "raman_active": true, "kinetic_energy": "S 61%, Na 38%"}, {"frequency_cm-1": 279, "symmetry": "B", "relative_intensity": null, "raman_active": false, "kinetic_energy": "S 89%", "motion": "stretches Sm–S"}, {"frequency_cm-1": 287, "symmetry": "E2", "relative_intensity": null, "raman_active": true, "kinetic_energy": "S 93%", "motion": "stretches Sm–S"}, {"frequency_cm-1": 303, "symmetry": "B", "relative_intensity": null, "raman_active": false, "kinetic_energy": "Na 74%, S 25%"}, {"frequency_cm-1": 306, "symmetry": "E1 (⊥ c)", "relative_intensity": 2, "raman_active": true, "kinetic_energy": "S 74%, Na 22%", "motion": "stretches Sm–S"}, {"frequency_cm-1": 364, "symmetry": "B", "relative_intensity": null, "raman_active": false, "kinetic_energy": "S 98%", "motion": "stretches Ge–S symmetrically"}, {"frequency_cm-1": 364, "symmetry": "A (∥ c)", "relative_intensity": 0, "raman_active": true, "kinetic_energy": "S 99%", "motion": "stretches Ge–S symmetrically"}, {"frequency_cm-1": 376, "symmetry": "E1 (⊥ c)", "relative_intensity": 26, "raman_active": true, "kinetic_energy": "S 71%, Ge 29%", "motion": "stretches Ge–S antisymmetrically"}, {"frequency_cm-1": 388, "symmetry": "E2", "relative_intensity": null, "raman_active": true, "kinetic_energy": "S 70%, Ge 30%", "motion": "stretches Ge–S antisymmetrically"}, {"frequency_cm-1": 426, "symmetry": "A (∥ c)", "relative_intensity": 15, "raman_active": true, "kinetic_energy": "S 73%, Ge 27%", "motion": "stretches Ge–S antisymmetrically"}, {"frequency_cm-1": 427, "symmetry": "B", "relative_intensity": null, "raman_active": false, "kinetic_energy": "S 72%, Ge 28%", "motion": "stretches Ge–S antisymmetrically"}]}, "structure": {"cell": {"a": 10.135, "c": 5.831}, "sites": [["Na", "2a", 0, 0, 0], ["Sm", "6c", 0.1298, 0.361, 0.2769], ["Ge", "2b", "1/3", "2/3", 0.8605], ["S", "2b", "1/3", "2/3", 0.4856], ["S", "6c", 0.0951, 0.2595, 0.7474], ["S", "6c", 0.1046, 0.5849, 0.017]], "relaxed_in": "r²SCAN", "starting_structure": "a calculated one from the Materials Project"}, "ground_state": {"method": "r²SCAN", "program": "our DFT code", "energy_above_hull_meV_per_atom": 18, "magnetic_order_without_4f_moments": "none"}, "notes_on_the_results": {"notes": ["The Born charges, as means over directions and each element's atoms, are 0.92 for Na, 4.04 for Sm, 2.91 for Ge and −2.28 for S. A line's dipole needn't follow from the mean Born charges, since their principal values run from −3.24 to −1.61 for S."]}, "run_times": {"this_property": ["Our DFT code, r²SCAN DFPT Γ-point phonons, permittivity and Born charges with their ground state (24 atoms, 45 k-points, 288-point k-mesh for the field's response in a reduced basis): 31 min on 16 vCPUs (Intel Xeon)."]}}